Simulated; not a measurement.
{"formula": "SrAg3Bi2", "space_group": "C2/m", "property": "electric field gradients and quadrupole couplings", "method": {"name": "r²SCAN+rVV10", "program": "dft", "known_error": "In our tests on 74 crystals, 83 quadrupole couplings of various elements lay typically 10% from the measured ones, and within 25% four times in five, though small ones can be far off."}, "notes": ["The gradients are for atoms at rest. Vzz is the tensor's principal value of largest size. A coupling is the size of eQVzz/h, for the isotope's tabulated quadrupole moment Q (Stone, IAEA, INDC(NDS)-0833, 2021, and for Bi arXiv:2503.19488). A site's number counts its element's sites in the structure's order. The gradients are calculated with harder PAW data than usual, which can change the gradients at elements other than Bi by about a tenth.", "Spin–orbit coupling is left out, which can move the gradients at and beside Bi. In our tests it moved some heavy elements' by next to nothing, and Bi's in Bi₂Se₃ by over half."], "caution": "Some of these results are doubtful; see the notes after them.", "structure": {"cell": {"a": 18.18, "b": 4.748, "c": 7.486, "beta": 111.1}, "sites": [["Sr", "4i", 0.1214, 0, 0.1632], ["Ag", "4i", 0.0731, 0, 0.6616], ["Ag", "4i", 0.2971, 0, 0.0898], ["Ag", "4i", 0.3698, 0, 0.4864], ["Bi", "4i", 0.234, 0, 0.6778], ["Bi", "4i", 0.4836, 0, 0.202]], "relaxed_in": "r²SCAN+rVV10", "starting_structure": "a calculated one from the Alexandria database"}, "values": {"sites": {"Sr": {"Vzz_1e21_V_per_m2": 0.92, "asymmetry": 0.47, "isotope": "87Sr", "quadrupole_coupling_size_MHz": 6.78, "highest_NQR_line_MHz": 1.11}, "Ag1": {"Vzz_1e21_V_per_m2": 7.92, "asymmetry": 0.24}, "Ag2": {"Vzz_1e21_V_per_m2": 6.44, "asymmetry": 0.59}, "Ag3": {"Vzz_1e21_V_per_m2": 5.43, "asymmetry": 0.95}, "Bi1": {"Vzz_1e21_V_per_m2": -25.7, "asymmetry": 0.61, "Vzz_axis": "at 43° to its shortest bond (to Ag)", "isotope": "209Bi", "quadrupole_coupling_size_MHz": 263, "highest_NQR_line_MHz": 42.4}, "Bi2": {"Vzz_1e21_V_per_m2": 58.9, "asymmetry": 0.13, "Vzz_axis": "at 73° to its shortest bond (to Ag)", "isotope": "209Bi", "quadrupole_coupling_size_MHz": 601, "highest_NQR_line_MHz": 100}}}, "ground_state": {"method": "r²SCAN+rVV10", "program": "dft", "energy_above_hull_meV_per_atom": 74, "magnetic_order": "none"}, "notes_on_the_results": {"notes": ["By Löwdin's projections, Bi1's p orbital along the axis of Vzz holds 1.34 electrons, and the two across it 1.25 each on average; Bi2's p orbital along the axis of Vzz holds 1.06 electrons, and the two across it 1.35 each on average. These counts move charge from anions to cations, so they compare only between sites with like neighbours, and to about 0.03 electron. In our tests such counts followed large changes of a gradient, but not always those of about 10%.", "At Sr, Ag1, Ag2 and Ag3, a coarser mesh of k-points may change the gradient by up to a quarter, or by 0.04 × 10²¹ V/m² where it is small.", "Where the asymmetry is near 1, Vzz's sign and axis say little."]}, "run_times": {"this_property": ["r²SCAN+rVV10 single point with electric field gradients, 2 runs (12 atoms, 800 eV cutoff): 74 s (360 k-points) and 3.0 min (768 k-points) on 16 vCPUs (Intel Xeon).", "r²SCAN+rVV10 single point (12 atoms, 360 k-points): 28 s on 16 vCPUs (AMD EPYC).", "Together these used 75 vCPU-minutes."]}}